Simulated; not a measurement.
{"formula": "Na2CoSe2", "space_group": "Ibam", "property": "infrared spectrum", "method": {"name": "r²SCAN, from the harmonic vibrations at Γ and the Born charges, with those charges from Berry phases, and with the electronic permittivity in HSE06", "program": "dft", "known_error": "In our tests of r²SCAN on 200 measured infrared and Raman lines of 41 crystals, half of the frequencies were within 1.6% and nine in ten within 7%, soft ones worst, but no intensity was compared with a measurement; none of those tests was on a magnet."}, "notes": ["In our tests HSE06's electronic permittivity was 5% below the measured one in MnO, and 7 to 25% below PBEsol+U's in four oxides.", "By symmetry, the optical modes are 4Ag + 5B1g + 3B2g + 3B3g, seen in Raman spectra alone; 2B1u + 4B2u + 4B3u, seen in infrared spectra alone; and 2Au, seen in neither.", "Only a few kinds of bond are examined in naming a mode's motion, so it may also stretch others.", "The lines are at their harmonic, transverse frequencies. Stability away from Γ wasn't calculated. Intensities are areas, averaged over directions and for a mole of the formula as it's written. A relative one has the largest as 100, and is null where symmetry forbids the line. Brackets give the direction of the field that is absorbed. Only the main shares of the kinetic energy are given.", "The remaining notes are on the crystal's structure and ground state.", "r²SCAN can choose the wrong magnetic order, or give one to a crystal that really has none."], "caution": "The crystal's structure or ground state is in some doubt; see the notes after the results.", "values": {"infrared_active_lines": 10, "strongest_line_cm-1": 210, "its_intensity_km_per_mol": 199, "total_intensity_km_per_mol": 767, "highest_polar_longitudinal_frequency_cm-1": 253, "lines": [{"frequency_cm-1": 73, "symmetry": "B1g", "relative_intensity": null, "raman_active": true, "kinetic_energy": "Se 96%"}, {"frequency_cm-1": 89, "symmetry": "Ag", "relative_intensity": null, "raman_active": true, "kinetic_energy": "Se 85%"}, {"frequency_cm-1": 91, "symmetry": "B3u (∥ a)", "relative_intensity": 0, "raman_active": false, "kinetic_energy": "Se 61%, Na 25%"}, {"frequency_cm-1": 95, "symmetry": "B3g", "relative_intensity": null, "raman_active": true, "kinetic_energy": "Se 50%, Na 38%"}, {"frequency_cm-1": 97, "symmetry": "B2g", "relative_intensity": null, "raman_active": true, "kinetic_energy": "Se 61%, Co 39%"}, {"frequency_cm-1": 98, "symmetry": "B2u (∥ b)", "relative_intensity": 0, "raman_active": false, "kinetic_energy": "Se 86%"}, {"frequency_cm-1": 100, "symmetry": "B1g", "relative_intensity": null, "raman_active": true, "kinetic_energy": "Se 52%, Co 32%, Na 16%"}, {"frequency_cm-1": 103, "symmetry": "B3g", "relative_intensity": null, "raman_active": true, "kinetic_energy": "Na 58%, Co 23%, Se 18%"}, {"frequency_cm-1": 106, "symmetry": "B1u (∥ c)", "relative_intensity": 57, "raman_active": false, "kinetic_energy": "Na 82%"}, {"frequency_cm-1": 129, "symmetry": "Au", "relative_intensity": null, "raman_active": false, "kinetic_energy": "Na 91%"}, {"frequency_cm-1": 131, "symmetry": "B3u (∥ a)", "relative_intensity": 51, "raman_active": false, "kinetic_energy": "Na 74%, Se 26%"}, {"frequency_cm-1": 132, "symmetry": "B2u (∥ b)", "relative_intensity": 15, "raman_active": false, "kinetic_energy": "Na 91%"}, {"frequency_cm-1": 136, "symmetry": "B2g", "relative_intensity": null, "raman_active": true, "kinetic_energy": "Na 96%"}, {"frequency_cm-1": 139, "symmetry": "B1g", "relative_intensity": null, "raman_active": true, "kinetic_energy": "Na 92%"}, {"frequency_cm-1": 144, "symmetry": "Ag", "relative_intensity": null, "raman_active": true, "kinetic_energy": "Na 95%"}, {"frequency_cm-1": 161, "symmetry": "Au", "relative_intensity": null, "raman_active": false, "kinetic_energy": "Se 91%"}, {"frequency_cm-1": 163, "symmetry": "B1g", "relative_intensity": null, "raman_active": true, "kinetic_energy": "Na 85%"}, {"frequency_cm-1": 163, "symmetry": "B3u (∥ a)", "relative_intensity": 54, "raman_active": false, "kinetic_energy": "Na 76%, Se 24%"}, {"frequency_cm-1": 166, "symmetry": "Ag", "relative_intensity": null, "raman_active": true, "kinetic_energy": "Na 71%, Se 29%"}, {"frequency_cm-1": 173, "symmetry": "B2u (∥ b)", "relative_intensity": 56, "raman_active": false, "kinetic_energy": "Na 87%"}, {"frequency_cm-1": 189, "symmetry": "B2g", "relative_intensity": null, "raman_active": true, "kinetic_energy": "Co 59%, Se 37%", "motion": "stretches Co–Se"}, {"frequency_cm-1": 193, "symmetry": "Ag", "relative_intensity": null, "raman_active": true, "kinetic_energy": "Se 80%, Na 20%"}, {"frequency_cm-1": 198, "symmetry": "B3g", "relative_intensity": null, "raman_active": true, "kinetic_energy": "Co 65%, Se 32%", "motion": "stretches Co–Se"}, {"frequency_cm-1": 210, "symmetry": "B1u (∥ c)", "relative_intensity": 100, "raman_active": false, "kinetic_energy": "Co 71%, Se 29%", "motion": "stretches Co–Se"}, {"frequency_cm-1": 229, "symmetry": "B2u (∥ b)", "relative_intensity": 34, "raman_active": false, "kinetic_energy": "Co 59%, Se 38%", "motion": "stretches Co–Se"}, {"frequency_cm-1": 236, "symmetry": "B3u (∥ a)", "relative_intensity": 18, "raman_active": false, "kinetic_energy": "Co 64%, Se 29%", "motion": "stretches Co–Se"}, {"frequency_cm-1": 247, "symmetry": "B1g", "relative_intensity": null, "raman_active": true, "kinetic_energy": "Co 63%, Se 35%", "motion": "stretches Co–Se"}]}, "structure": {"cell": {"a": 6.499, "b": 11.786, "c": 5.984}, "sites": [["Na", "8j", 0.1632, 0.3591, 0], ["Co", "4a", 0, 0, 0.25], ["Se", "8j", 0.2097, 0.1127, 0]], "relaxed_in": "r²SCAN", "starting_structure": "a calculated one from the Materials Project"}, "ground_state": {"method": "r²SCAN", "program": "dft", "energy_above_hull_meV_per_atom": 0, "magnetic_order": "antiferromagnetic"}, "notes_on_the_results": {"notes": ["The Born charges, as means over directions and each element's atoms, are 1.18 for Na, 1.43 for Co and −1.89 for Se. A line's dipole needn't follow from the mean Born charges, since their principal values run from 0.97 to 2.26 for Co and from −2.32 to −1.11 for Se.", "The remaining notes are on the crystal's structure and ground state.", "Without a U, the gap in r²SCAN of a compound with moments on an open d shell can be several times too narrow."]}, "run_times": {"this_property": ["r²SCAN finite-difference Γ-point phonons with their ground state (10 atoms, 120 k-points, spin-polarised): 4.5 min on 16 vCPUs (AMD EPYC).", "r²SCAN single point with Berry-phase polarisation, 11 runs (10 atoms, 7×7×7 k-mesh, spin-polarised): 13 to 86 s each on 16 vCPUs (AMD EPYC), summing to 10 min.", "HSE06 single point (10 atoms, 32 k-points, spin-polarised): 41 s on 16 vCPUs (AMD EPYC).", "HSE06 DFPT permittivity and Born charges with their ground state (10 atoms, 32 k-points, further k-points of its own for the field's response, spin-polarised): 3.9 min on 32 vCPUs (AMD EPYC).", "Together these used 6.2 vCPU-hours."]}}